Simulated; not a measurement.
{"formula": "NiGaV3Se8", "space_group": "R3m", "property": "band gap", "method": {"name": "HSE06, without phonons or spin–orbit coupling", "program": "dft", "known_error": "In our tests HSE06 left no gap in two magnets that are measured to have one of about 1 eV or more."}, "notes": ["The calculation keeps the crystal's symmetry, so it could miss a gap that needs orbitals or charges to order, or atoms to pair.", "The remaining notes are on the crystal's structure and ground state.", "r²SCAN's large moments can open a gap in a chalcogenide or pnictide of Fe, Co or Ni that is really a metal, as FeSe is, though a real gap may also be over twice as wide.", "r²SCAN can choose the wrong magnetic order, or give one to a crystal that really has none."], "caution": "The crystal's structure or ground state is in some doubt; see the notes after the results.", "structure": {"cell": {"a": 7.232, "c": 17.883}, "sites": [["Ni", "3a", 0, 0, 0], ["Ga", "3a", 0, 0, 0.3799], ["V", "9b", 0.1434, 0.8566, 0.8439], ["Se", "3a", 0, 0, 0.2439], ["Se", "3a", 0, 0, 0.7518], ["Se", "9b", 0.1521, 0.8479, 0.0923], ["Se", "9b", 0.1671, 0.8329, 0.5908]], "relaxed_in": "r²SCAN", "starting_structure": "a calculated one, made by putting other elements into a structure from the Materials Project or the Crystallography Open Database and relaxing it with the learned potential PET-OMat"}, "values": {"band_gap_eV": 0.0}, "ground_state": {"method": "r²SCAN", "program": "dft", "energy_above_hull_meV_per_atom": 5, "band_gap_eV": 0.07, "magnetic_order": "antiferromagnetic", "kind_of_order_is_decided_in_this_method": false}, "notes_on_the_results": {"notes": ["The valence and conduction bands overlap, by at least 0.12 eV.", "The remaining notes are on the crystal's structure and ground state.", "The magnetic order is undecided, since the lowest states are too close to rank with confidence.", "The Ni ions lie on a symmetry axis and, by a rough count from the net moment, may have their d level partly filled, and no run started from a Jahn–Teller distortion that alternates from ion to ion. So r²SCAN could have missed a gap that needs such a distortion, or an order of the orbitals or charges."]}, "run_times": {"this_property": ["HSE06 single point with band energies, 2 runs (26 atoms, 16 k-points, bands at 5 k-points, spin-polarised): 9.8 to 14 min each on 32 vCPUs (AMD EPYC).", "PBEsol+U single point, 7 runs (26 atoms, 4 k-points, spin-polarised): 14 s to 1.7 min each on 4 vCPUs (AMD EPYC), summing to 6.4 min.", "PBEsol+U search for the lowest filling of the orbitals (26 atoms, 4 k-points, spin-polarised, light settings): 9.4 min on 4 vCPUs (AMD EPYC).", "PBEsol+U single point (26 atoms, 4 k-points, spin-polarised): 30 s on 4 vCPUs (AMD EPYC).", "Together these used 14 vCPU-hours."]}}